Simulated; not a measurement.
{"formula": "Cs2Ca3Cl8", "space_group": "C2/m", "property": "relaxed structure and formation energy", "method": {"name": "r²SCAN+rVV10", "program": "dft"}, "notes": ["A learned potential took the relaxation's first steps, and DFT finished it. No distortion of lower symmetry was looked for, except any that an order of spins or orbitals brings, so the crystal may be unstable against one.", "The hull is built from a list of measured and predicted phases of these elements, in the same method. Most of those were relaxed by a learned potential and then loosely by DFT, which in a few left the potential's cell as it was.", "A label such as Ca1 counts that element's sites, in the structure's order.", "The formation energy is relative to bcc Cs, fcc Ca and Cl₂ molecules.", "Our list of phases has no other structure of this formula, so none was compared.", "The gap of a halide in r²SCAN+rVV10 is typically 25 to 35% too narrow, by our tests."], "structure": {"cell": {"a": 16.359, "b": 8.241, "c": 7.076, "beta": 108.06}, "sites": [["Cs", "4i", 0.2675, 0, 0.83], ["Ca", "2a", 0, 0, 0], ["Ca", "4h", 0, 0.2586, 0.5], ["Cl", "4i", 0.0928, 0, 0.4002], ["Cl", "4i", 0.3931, 0, 0.5308], ["Cl", "8j", 0.0956, 0.226, 0.888]], "relaxed_in": "r²SCAN+rVV10", "before_relaxation": {"source": "a calculated one from the Alexandria database", "space_group": "C2/m", "cell": {"a": 16.632, "b": 8.412, "c": 7.222, "beta": 108.52}, "sites": [["Cs", "4i", 0.2711, 0, 0.8284], ["Ca", "2a", 0, 0, 0], ["Ca", "4h", 0, 0.2585, 0.5], ["Cl", "4i", 0.0913, 0, 0.3994], ["Cl", "4i", 0.3956, 0, 0.5313], ["Cl", "8j", 0.0958, 0.2215, 0.8859]]}}, "values": {"formation_energy_eV_per_atom": -2.661, "energy_above_hull_meV_per_atom": 57, "cohesive_energy_eV_per_atom": 4.1, "band_gap_eV": 5.79, "gap_is_direct": false, "least_direct_gap_eV": 5.9, "density_g_per_cm3": 2.45, "volume_Å3_per_atom": 34.88, "magnetic_order": "none", "dimensions_of_bonding": 3, "is_polar": false, "nearest_neighbours_Å": {"Ca–Cl": 2.7, "Cs–Cl": 3.37}, "neighbours": {"Cs": "6 Cl at 3.37 to 3.50 Å [CsCl₆ trigonal prism]", "Ca1": "6 Cl (4 at 2.70 and 2 at 2.77 Å) [CaCl₆ octahedron, angles 83 to 97°]", "Ca2": "6 Cl (2 at 2.70, 2 at 2.72 and 2 at 2.83 Å) [CaCl₆ octahedron, angles 82 to 100°]", "Cl1": "3 Ca (1 at 2.77 and 2 at 2.83 Å) and 1 Cs at 3.47 Å", "Cl2": "2 Ca at 2.70 Å (95° apart) and 1 Cs at 3.38 Å", "Cl3": "2 Ca at 2.70 and 2.72 Å (99° apart) and 2 Cs at 3.37 and 3.50 Å"}, "shortest_distances_of_other_pairs_Å": {"Ca–Ca": 3.98}, "lowest_mixture_of_other_formulas": [{"formula": "CsCaCl3", "space_group": "I4/mcm", "share_of_atoms": 0.769, "formation_energy_eV_per_atom": -2.691, "structure_is_from": "the Materials Project"}, {"formula": "CaCl2", "space_group": "Pbca", "share_of_atoms": 0.231, "formation_energy_eV_per_atom": -2.808, "structure_is_by_analogy": true}], "energy_above_that_mixture_meV_per_atom": 57}, "notes_on_the_results": {"notes": ["Through its 6 Cl, each Ca shares edges with 4 Ca. That count leaves out Cs.", "The CaCl₂ in the mixture lies 10 meV per atom below a measured form, which is in space group Pnnm (COD 1011280).", "The relaxed crystal is itself among the listed phases, one from Alexandria.", "No moments survive from a start with parallel spins.", "The band gap is indirect, from the zone-boundary point k = (0.5, 0.5, −0.5) to Γ. The least direct gap lies at Γ. Here k is in the reciprocal axes of the conventional cell."], "on_the_method": {"known_error": "On compounds with a large volume per atom in our tests, it missed measured formation enthalpies by 0.06 eV per atom and volumes by 1.7% on average. Its competing phases and elements may have used any of our builds. Put on one zero, their energies agreed within 0.13 meV per atom in nine of ten, but about one magnetic run in fifty ended in another state."}}, "run_times": {"relaxation_and_ground_state": ["The learned potential PET-MAD, first guess at the structure, which DFT may not use (13 atoms): 11 s on 4 vCPUs (Intel Xeon).", "r²SCAN+rVV10 single point (13 atoms, 24 k-points, spin-polarised): 20 s on 4 vCPUs (Intel Xeon).", "r²SCAN+rVV10 single point (13 atoms, 84 k-points): 8 s on 16 vCPUs (Intel Xeon).", "r²SCAN+rVV10 relaxation (13 atoms, 24 k-points, 5 steps): 8 s on 16 vCPUs (Intel Xeon).", "r²SCAN+rVV10 single point with band energies, 2 runs (13 atoms, 24 k-points): 13 s (bands at 28 k-points) and 33 s (bands at 65 k-points) on 16 vCPUs (Intel Xeon).", "Together these used 19 vCPU-minutes."]}}